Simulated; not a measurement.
{"formula": "Y3ScO", "space_group": "Pm-3m", "property": "a calculation that gave no result", "of": {"calculation": "a core-hole calculation", "settings": {"element": "Sc", "functional": "hse06"}}, "method": {"name": "a core-hole calculation in HSE06, for the crystal as relaxed in r²SCAN", "program": "dft"}, "notes": ["The remaining notes are on the crystal's structure and ground state.", "r²SCAN can give a metal moments that are too large, or that the real one lacks, and can choose the wrong order."], "caution": "The crystal's structure or ground state is in some doubt; see the notes after the results.", "structure": {"cell": {"a": 4.896}, "sites": [["Y", "3c", 0, 0.5, 0.5], ["Sc", "1a", 0, 0, 0], ["O", "1b", 0.5, 0.5, 0.5]], "relaxed_in": "r²SCAN", "starting_structure": "a calculated one from the Alexandria database"}, "ground_state": {"method": "r²SCAN", "program": "dft", "energy_above_hull_meV_per_atom": 97, "magnetic_order": "antiferromagnetic"}, "notes_on_the_results": {"notes": ["The DFT code gave no binding energy, since with the hole the supercell's moments or occupations changed by more than it allows for a hole.", "The remaining notes are on the crystal's structure and ground state.", "In its magnetic order, a distortion strains the crystal by up to 1.4%, which is averaged out in the structure that is given."]}, "run_times": {"this_calculation": ["HSE06 single point (10 atoms, 128 k-points, spin-polarised): 84 s on 16 vCPUs (AMD EPYC).", "HSE06 ΔSCF core-level binding energy from a ground state and a core-hole run, with its final state rejected (40 atoms, 32 k-points, spin-polarised): 33 min on 32 vCPUs (AMD EPYC).", "Together these used 18 vCPU-hours."]}}